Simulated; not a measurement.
{"formula": "Zr2Te3", "space_group": "P2_1/m", "property": "orbital make-up of the electronic states", "method": {"name": "r²SCAN+rVV10, with Löwdin's projections of the states", "program": "our DFT code", "known_error": "In our tests on 61 crystals, our DFT code and VASP agreed within 0.05 eV on a centre and 1 point on a share nine times in ten, but another choice of orbitals often changes a share by 10 to 60% of itself, and typically moves a centre by 0.1 eV, or by 0.3 for an early metal's d and 0.7 for a metal's p."}, "notes": ["Our DFT code projects the states on free atoms' orbitals, made orthogonal by Löwdin's method, and our own script averages over energy, so counts and shares are approximate.", "A shell's centre is the mean energy of the middle 80% of its filled states, over all its element's atoms, and its marks are the means around their 10% and 90% points. Its count includes its share of the bonds, so a formally empty shell has one too.", "Energies are from the Fermi level, and states are counted down to −17 eV. A shell may have gaps between its marks, so its centre is a mean and needn't be a level. Weight in a distant band can pull a mark far out, and the centre too.", "Densities of states are of both spins, and are converged to about 5%, except beside narrow peaks and in dips. Those at the Fermi level are averaged over about 0.1 eV, so beside a steep edge they take in its tail.", "The rest of the states lies in shells that aren't named, such as most elements' outer s, or in no orbital, as between the atoms. Most metals' empty p shells aren't projected on, so their neighbours' counts and shares take in part of that weight.", "These states are calculated without spin–orbit coupling, which would split Te 5p."], "values": {"filled_shells": {"Zr 4d": {"electrons_per_atom": 3.0, "centre_eV": -2.68, "lower_mark_eV": null, "upper_mark_eV": -0.3}, "Te 5s": {"electrons_per_atom": 1.7, "centre_eV": -11.76, "lower_mark_eV": -12.4, "upper_mark_eV": -9.5}, "Te 5p": {"electrons_per_atom": 4.4, "centre_eV": -3.41, "lower_mark_eV": -5.1, "upper_mark_eV": -1.9}}, "states_at_the_fermi_level_per_eV_per_atom": 0.21, "mean_states_per_eV_per_atom_in_ranges_from_the_fermi_level": {"−1.5 to 0 eV": 0.32, "−0.3 to 0 eV": 0.42, "0 to 0.3 eV": 0.34, "0 to 1.5 eV": 0.7}, "shares_at_the_fermi_level_percent": {"Zr 4d": 80, "Te 5p": 14, "Te 5s": 1, "the rest": 5}, "states_at_the_fermi_level_per_eV_per_atom_of_its_element": {"Zr 4d": 0.42, "Te 5s": 0.003, "Te 5p": 0.048}}, "structure": {"cell": {"a": 7.273, "b": 4.012, "c": 10.116, "beta": 104.3}, "sites": [["Zr", "2e", 0.1332, 0.25, 0.1555], ["Zr", "2e", 0.2843, 0.25, 0.4944], ["Te", "2e", 0.5282, 0.25, 0.3117], ["Te", "2e", 0.7413, 0.25, 0.0074], ["Te", "2e", 0.9814, 0.25, 0.6622]], "relaxed_in": "r²SCAN+rVV10", "starting_structure": "a calculated one from the Alexandria database"}, "ground_state": {"method": "r²SCAN+rVV10", "program": "our DFT code", "energy_above_hull_meV_per_atom": 4, "magnetic_order": "none"}, "notes_on_the_results": {"notes": ["Part of Zr 4d lies far down, among the s bands, which pull its lower mark down to −7.2 eV, so that isn't given as a value.", "Within 1.5 eV of the Fermi level the density of states, per eV and atom and averaged over about 0.1 eV, is highest (1.05) at +0.45 eV. Within 1.5 eV of the Fermi level it is lowest (0.078) at −1.05 eV."]}, "run_times": {"this_property": ["Our DFT code, r²SCAN+rVV10 single point with density of states (10 atoms, 180 k-points, 1,120-point k-mesh for the density of states): 42 s on 16 vCPUs (AMD EPYC)."]}}